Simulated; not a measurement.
{"formula": "Fe2Rh9Pd", "space_group": "P4/mmm", "property": "plasma frequency and Fermi velocity", "method": {"name": "r²SCAN", "program": "The DFT code and BoltzTraP2 26.3.1", "known_error": "In our tests on 28 metals, its plasma frequencies missed the measured ones by 13% in the median and were mostly too high, most of all in the magnets Fe and FeSn, at 1.7 and 2.6 times the measured."}, "notes": ["BoltzTraP2 interpolated the bands from 2052 irreducible k-points. The sums over the Fermi surface are at 300 K, without spin–orbit coupling. The plasma frequency is Drude's, unscreened. All electrons are taken to have one mean free path λ, which isn't calculated. Correlations that make electrons heavier are left out.", "These are the figures of the magnetic order that is given, and can change much with that order.", "The remaining notes are on the crystal's structure and ground state.", "r²SCAN puts the magnetic metals Cr, Fe and Co too low in energy beside many of their compounds, so one that has been made can seem unstable, most of all where that element is among its competing phases.", "r²SCAN can give a metal moments that are too large, or that the real one lacks, and can choose the wrong order."], "structure": {"cell": {"a": 3.795, "c": 11.381}, "sites": [["Fe", "2g", 0, 0, 0.3344], ["Rh", "1c", 0.5, 0.5, 0], ["Rh", "2e", 0, 0.5, 0.5], ["Rh", "2h", 0.5, 0.5, 0.3357], ["Rh", "4i", 0, 0.5, 0.1719], ["Pd", "1a", 0, 0, 0]], "relaxed_in": "r²SCAN", "starting_structure": "a calculated one from the Alexandria database"}, "values": {"plasma_frequency_eV": 4.43, "rms_fermi_velocity_1e5_m_per_s": 3.01, "resistivity_times_mean_free_path_1e-16_ohm_m2": 8.53, "lowest_plasma_frequency_eV": 3.24, "highest_plasma_frequency_eV": 4.92, "resistivity_times_mean_free_path_along_best_axis_1e-16_ohm_m2": 7.15, "resistivity_times_mean_free_path_along_worst_axis_1e-16_ohm_m2": 13.9}, "ground_state": {"method": "r²SCAN", "program": "dft", "energy_above_hull_meV_per_atom": 47, "magnetic_order": "antiferromagnetic"}, "notes_on_the_results": {"notes": ["The plasma frequency is 4.92 eV in the ab plane and 3.24 along c, with a root mean square of 4.43. On their own k-mesh, these sums have 1.14 states per eV and atom at the Fermi level.", "The resistivity times λ is 7.15 × 10⁻¹⁶ Ω m² in the ab plane and 13.9 along c, with a harmonic mean of 8.53."]}, "run_times": {"this_property": ["r²SCAN single point with band energies, 15 runs (12 atoms, 486 k-points, spin-polarised): from 22 s (bands at 126 k-points) to 1.7 min (bands at 320 k-points) on 16 vCPUs, summing to 15 min.", "BoltzTraP2, band interpolation and Boltzmann transport, 5 runs (12 atoms): from 8 s (30 bands, 56 irreducible k-points) to 47 s (32 bands, 2,052 irreducible k-points) on 4 vCPUs (AMD EPYC), summing to 92 s.", "Together these used 4.1 vCPU-hours."]}}